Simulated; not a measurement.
{"formula": "Mg3BN3", "space_group": "P6_3/mmc", "property": "thermal expansion", "method": {"name": "harmonic phonons by finite displacements in r²SCAN", "program": "Our DFT code for the forces and phonopy 4.13 for the interpolation, with our own scripts for the force constants and sums", "known_error": "In our tests of r²SCAN, 11 of 136 crystals with a measured structure had an imaginary mode, and in 7 crystals whose lowest mode was at 20i to 73i cm⁻¹, VASP's lay within 9 cm⁻¹ of it."}, "notes": ["The remaining notes are on the crystal's structure and ground state.", "The gap in r²SCAN is typically 20 to 30% too narrow, by our tests."], "caution": "Some of these results are doubtful; see the notes after them.", "structure": {"cell": {"a": 3.535, "c": 16.006}, "sites": [["Mg", "2b", 0, 0, 0.25], ["Mg", "4f", "1/3", "2/3", 0.1227], ["B", "2a", 0, 0, 0], ["N", "2c", "1/3", "2/3", 0.25], ["N", "4e", 0, 0, 0.0837]], "relaxed_in": "r²SCAN", "starting_structure": "a measured one from the Crystallography Open Database"}, "values": {"mean_linear_expansion_at_300_K_1e-6_per_K": null}, "ground_state": {"method": "r²SCAN", "program": "our DFT code", "energy_above_hull_meV_per_atom": 16, "magnetic_order": "none"}, "notes_on_the_results": {"notes": ["No expansion was calculated, since the quasi-harmonic approximation needs every phonon to be real.", "There are imaginary modes at 1 of the 8 wavevectors that were calculated. The lowest calculated mode is 67i cm⁻¹ at K. It has 66% of its kinetic energy on Mg and 25% on N, and moves the atoms mostly along c. Mg moves furthest. So the crystal would distort at 0 K, unless zero-point motion prevents it. Heat can make such a structure stable, which harmonic phonons can't show.", "The remaining notes are on the crystal's structure and ground state.", "Only estimates put some other structures of this formula higher, so one may still be lower. They rest partly on a stored DFT result in our DFT code's r²SCAN+rVV10, shifted by a fit to the scale of our DFT code's r²SCAN, and partly on a structure that a learned potential relaxed, and DFT didn't."]}, "run_times": {"this_property": ["Our DFT code, r²SCAN single point (14 atoms, 216 k-points): 14 s on 4 vCPUs (AMD EPYC).", "Our DFT code, r²SCAN single point, 48 runs: from 9 s (14 atoms, 216 k-points) to 73 s (84 atoms, 36 k-points) on 16 vCPUs (AMD EPYC), summing to 24 min.", "Our DFT code, r²SCAN DFPT permittivity and Born charges with their ground state (14 atoms, 128 k-points, further k-points of its own for the field's response): 10 s on 16 vCPUs (AMD EPYC).", "phonopy, phonon spectrum and thermal properties from given force constants (14 atoms): 3 s on 4 vCPUs (AMD EPYC).", "phonopy, phonon density of states from given force constants (14 atoms): 2 s on 4 vCPUs (AMD EPYC).", "Together these used 6.5 vCPU-hours."]}}